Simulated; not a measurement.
{"formula": "BaSi6N8", "space_group": "Imm2", "property": "surface energy and band edges", "of": {"face": "(1 1 0)", "termination": "half a plane of Ba, with N at 0.72 Å beneath it as cut"}, "method": {"name": "r²SCAN on a slab, with HSE06 for the band edges that are marked so", "program": "dft", "known_error": "In our tests on ten faces, ionisation energies were on average 0.4 eV off in HSE06 and 0.8 in r²SCAN, and up to 1.1 and 1.7 too low (MgO), and seven faces' affinities 0.3 and 0.4 eV off on average, and up to 0.9 and 1.2; the surface energy is untested."}, "notes": ["The band edges are the crystal's own, and leave out the face's states in the gap.", "The cut leaves half of one plane on each side, and a face that ends in a whole plane can have very different values.", "The cut breaks 16.8 Ba–N (2.79 to 3.24 Å) and 6.7 Si–N (1.75 Å) bonds per nm², for the two new faces together.", "The slab is bare and stoichiometric. A learned potential (PET-OMat) chose its cut and starting positions, from which r²SCAN relaxed it, with its middle held. A reconstruction may have been missed.", "The remaining notes are on the crystal's structure and ground state.", "The gap in r²SCAN is typically 20 to 30% too narrow, by our tests."], "caution": "Some of these results are doubtful; see the notes after them.", "values": {"surface_energy_J_per_m2": 1.95, "ionisation_energy_eV": 4.26, "electron_affinity_eV": 0.48, "ionisation_energy_hse06_eV": 4.78, "electron_affinity_hse06_eV": 0.26, "gap_at_face_eV": 2.87, "filled_surface_states_above_valence_top_eV": 0.12, "empty_surface_states_below_conduction_bottom_eV": 0.79, "tensile_surface_stress_averaged_over_directions_N_per_m": -0.8, "outer_atoms_move_out_from_slab_middle_A": {"Ba": -0.32}}, "structure": {"cell": {"a": 7.938, "b": 9.356, "c": 4.841}, "sites": [["Ba", "2a", 0, 0, 0], ["Si", "4d", 0, 0.3715, 0.4835], ["Si", "8e", 0.2011, 0.3392, 0.9884], ["N", "4c", 0.2154, 0, 0.5445], ["N", "4d", 0, 0.3176, 0.1386], ["N", "8e", 0.1794, 0.2982, 0.6371]], "relaxed_in": "r²SCAN", "starting_structure": "a calculated one from the Materials Project", "slab": {"atoms": 90, "thickness_A": 18.2, "surface_cell": {"a": 4.84, "b": 12.27, "gamma": 90.0}}}, "ground_state": {"method": "r²SCAN", "program": "dft", "energy_above_hull_meV_per_atom": 0, "magnetic_order": "none"}, "notes_on_the_results": {"notes": ["The lowest of the face's empty states lies only 1.27 eV under the vacuum level, and so may reach well outside the face.", "Another cut of this face gives 1.87 J/m², as the mean of its two sides."]}, "run_times": {"this_property": ["The learned potential PET-OMat, first guess at the structure, which DFT may not use (15 atoms): 12 s on 4 vCPUs (AMD EPYC).", "The learned potential PET-OMat, screening and relaxations of candidate slabs, 4 runs (at most 128 atoms): from 3.3 min (1 face) to 9.4 min (12 faces) on 16 vCPUs, summing to 22 min.", "r²SCAN single point, 12 runs: from 9 s (60 atoms, 4 k-points, cell with vacuum) to 6.8 min (150 atoms, 45 k-points, cell with vacuum) on 16 vCPUs, summing to 23 min.", "r²SCAN single point, 13 runs: from 10 s (15 atoms, 96 k-points) to 3.9 min (30 atoms, 576 k-points) on 4 vCPUs, summing to 12 min.", "r²SCAN single point, 2 runs (cell with vacuum): 4 s (75 atoms, 16 k-points) and 5 s (150 atoms, 9 k-points) on one H100 GPU.", "r²SCAN relaxation in a fixed cell, 2 runs (60 atoms, cell with vacuum): 71 s (6 k-points, 7 steps) and 7.0 min (8 k-points, 6 steps) on 4 vCPUs (AMD EPYC).", "r²SCAN relaxation in a fixed cell (90 atoms, 6 k-points, cell with vacuum, 6 steps): 5 s on one H100 GPU.", "r²SCAN relaxation in a fixed cell, 3 runs (cell with vacuum): from 24 s (45 atoms, 12 k-points, 6 steps) to 57 s (90 atoms, 8 k-points, 7 steps) on 16 vCPUs (Intel Xeon), summing to 2.0 min.", "r²SCAN single point with band energies, 3 runs (cell with vacuum): from 51 s (75 atoms, 15 k-points, bands at 22 k-points) to 2.4 min (90 atoms, 10 k-points, bands at 18 k-points) on 16 vCPUs (Intel Xeon), summing to 4.9 min.", "r²SCAN single point with band energies, 2 runs (15 atoms, bands at 1 k-point): 4 s (45 k-points) and 5 s (32 k-points) on 4 vCPUs (Intel Xeon).", "HSE06 single point with band energies (15 atoms, 32 k-points, bands at 2 k-points): 14 s on 16 vCPUs (AMD EPYC).", "HSE06 single point, 3 runs (cell with vacuum): from 46 s (60 atoms, 3 k-points) to 96 s (45 atoms, 6 k-points) on 16 vCPUs (Intel Xeon), summing to 3.2 min.", "Together these used 16 vCPU-hours and 15 s of an H100.", "These runs were for 7 cuts of its faces together."]}}